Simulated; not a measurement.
{"formula": "ZnPd(NH3)4(C2O4)2·4H2O", "space_group": "I222", "property": "electric field gradients and quadrupole couplings", "method": {"name": "r²SCAN+rVV10", "program": "dft", "known_error": "In our tests on 74 crystals, 83 quadrupole couplings of various elements lay typically 10% from the measured ones, and within 25% four times in five, though small ones can be far off."}, "notes": ["The gradients are for atoms at rest. Vzz is the tensor's principal value of largest size. A coupling is the size of eQVzz/h, for the isotope's tabulated quadrupole moment Q (Stone, IAEA, INDC(NDS)-0833, 2021). A site's number counts its element's sites in the structure's order.", "Our tests had no ²H, and no ¹⁴N in a molecule. Where water or a CH₃, NH₃ or NH₄ group turns, a measured coupling is an average, and can be far smaller.", "The remaining notes are on the crystal's structure and ground state.", "In a crystal of molecules, the gap in r²SCAN+rVV10 was typically 35 to 45% narrower than by G₀W₀ in our tests."], "values": {"sites": {"N": {"Vzz_1e21_V_per_m2": -2.76, "asymmetry": 0.24, "Vzz_axis": "at 67° to the line to its nearest atom, an H", "isotope": "14N", "quadrupole_coupling_size_MHz": 1.36, "highest_NQR_line_MHz": 1.1}, "H1": {"Vzz_1e21_V_per_m2": 3.27, "asymmetry": 0.16, "isotope": "2H", "quadrupole_coupling_size_MHz": 0.226, "highest_NQR_line_MHz": 0.178}, "H2": {"Vzz_1e21_V_per_m2": 3.19, "asymmetry": 0.02, "isotope": "2H", "quadrupole_coupling_size_MHz": 0.22, "highest_NQR_line_MHz": 0.166}, "H3": {"Vzz_1e21_V_per_m2": 3.21, "asymmetry": 0.06, "isotope": "2H", "quadrupole_coupling_size_MHz": 0.222, "highest_NQR_line_MHz": 0.17}, "H4": {"Vzz_1e21_V_per_m2": 3.23, "asymmetry": 0.13, "isotope": "2H", "quadrupole_coupling_size_MHz": 0.223, "highest_NQR_line_MHz": 0.175}, "H5": {"Vzz_1e21_V_per_m2": 3.23, "asymmetry": 0.07, "isotope": "2H", "quadrupole_coupling_size_MHz": 0.223, "highest_NQR_line_MHz": 0.171}, "Zn": {"Vzz_1e21_V_per_m2": 3.03, "asymmetry": 0.1, "isotope": "67Zn", "quadrupole_coupling_size_MHz": 8.93, "highest_NQR_line_MHz": 2.67}, "Pd": {"Vzz_1e21_V_per_m2": null}, "C": {"Vzz_1e21_V_per_m2": 3.72, "asymmetry": 0.31}, "O1": {"Vzz_1e21_V_per_m2": -14.1, "asymmetry": 0.7, "isotope": "17O", "quadrupole_coupling_size_MHz": 8.7, "highest_NQR_line_MHz": 2.42}, "O2": {"Vzz_1e21_V_per_m2": -12.2, "asymmetry": 0.73, "isotope": "17O", "quadrupole_coupling_size_MHz": 7.52, "highest_NQR_line_MHz": 2.08}, "O3": {"Vzz_1e21_V_per_m2": -13.8, "asymmetry": 0.33, "isotope": "17O", "quadrupole_coupling_size_MHz": 8.51, "highest_NQR_line_MHz": 2.5}, "O4": {"Vzz_1e21_V_per_m2": -10.9, "asymmetry": 0.76, "isotope": "17O", "quadrupole_coupling_size_MHz": 6.76, "highest_NQR_line_MHz": 1.86}}}, "structure": {"cell": {"a": 7.094, "b": 7.118, "c": 15.013}, "sites": [["N", "8k", 0.0027, 0.2068, 0.5952], ["H", "8k", 0.0016, 0.3617, 0.9456], ["H", "8k", 0.0175, 0.1481, 0.6569], ["H", "8k", 0.1171, 0.2867, 0.4046], ["H", "8k", 0.1103, 0.5048, 0.8124], ["H", "8k", 0.1133, 0.2975, 0.5873], ["Zn", "2a", 0, 0, 0], ["Pd", "2c", 0, 0, 0.5], ["C", "8k", 0.1101, 0.0052, 0.8191], ["O", "4g", 0, 0.2852, 0], ["O", "4j", 0, 0.5, 0.148], ["O", "8k", 0.1877, 0.0145, 0.7453], ["O", "8k", 0.1909, 0.0037, 0.8945]], "relaxed_in": "r²SCAN+rVV10", "starting_structure": "a calculated one from the Materials Project"}, "ground_state": {"method": "r²SCAN+rVV10", "program": "dft", "energy_above_hull_meV_per_atom": 57, "magnetic_order": "none"}, "notes_on_the_results": {"notes": ["In 10²¹ V/m², Vzz comes out as −3.75 (asymmetry 0.38) at Pd. That isn't given as a value, since it's what is left of large parts that cancel, on which our codes have disagreed.", "By Löwdin's projections, N's p orbital along the axis of Vzz holds 1.58 electrons, and the two across it 1.37 each on average. These counts move charge from anions to cations, so they compare only between sites with like neighbours, and to about 0.03 electron. In our tests such counts followed large changes of a gradient, but not always those of about 10%."]}, "run_times": {"this_property": ["r²SCAN+rVV10 single point with electric field gradients (42 atoms, 120 k-points): 25 s on 16 vCPUs (Intel Xeon).", "r²SCAN+rVV10 single point (42 atoms, 120 k-points): 38 s on 16 vCPUs (Intel Xeon).", "Together these used 17 vCPU-minutes."]}}